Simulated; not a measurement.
{"material": "amorphous Sn₆₀Zn₄₀ oxide", "nominal_atomic_percent": {"O": 61.54, "Sn": 23.08, "Zn": 15.38}, "how_its_cells_were_made": "The learned potential PET-MAD-S 1.6 cooled 6 melts of about 100 atoms (starting temperature 3200 to 3500 K) at 69 to 77 K/ps, with its pressure corrected to DFT's, to 45% of their starting temperature, and then to 300 K in a few ps. VASP, in r²SCAN+rVV10 without spin, then relaxed each glass's atoms and volume at 0 K. Springs kept the hot anions from pairing. So fast a quench leaves more disorder than a real glass has, and the composition may really crystallise or unmix.", "cell": "Number 4 of 6. One cell's values scatter about the glass's.", "atoms_in_the_cell": {"O": 61, "Sn": 23, "Zn": 15}, "structure": {"method": "A learned potential's quench, last relaxed in r²SCAN+rVV10 by our DFT code.", "cubic_cell_side_angstrom": 10.623, "positions_angstrom": {"O": [[4.29, 10.56, 3.39], [4.07, 3.29, 8.63], [2.82, 5.19, 2.76], [7.05, 10.18, 9.56], [9.61, 0.73, 1.59], [1.81, 7.08, 7.47], [3.59, 6.05, 9.14], [0.7, 2.92, 0.17], [8.63, 5.79, 10.5], [8.55, 7.62, 8.29], [5.58, 8.1, 1.76], [6.73, 2.18, 8.25], [0.86, 5.81, 0.13], [7.37, 1.39, 3.25], [8.58, 10.23, 6.95], [5.34, 5.14, 1.32], [10.13, 1.28, 4.15], [9.79, 0.05, 9.48], [3.44, 2.94, 0.79], [5.88, 1.95, 0.41], [10.31, 6.25, 2.52], [2.87, 7.46, 0.97], [9.04, 9.15, 3.67], [10.52, 5.07, 8.12], [3.26, 8.78, 9.08], [4.19, 10.54, 0.72], [1.3, 6.8, 4.79], [5.92, 8.95, 7.13], [1.72, 0.6, 2.09], [8.45, 3.43, 0.98], [2.28, 1.23, 9.11], [7.83, 4.82, 7.55], [0.18, 3.43, 2.82], [5.65, 6.1, 7.21], [6.85, 10.21, 1.6], [10.15, 8.19, 6.35], [6.1, 0.68, 5.76], [6.29, 4.58, 9.6], [8.25, 6.61, 5.44], [3.14, 1.15, 6.35], [8.07, 3.86, 3.75], [4.98, 5.78, 4.19], [8.61, 8.49, 0.95], [0.32, 8.22, 9.72], [9.34, 2.86, 9.09], [10.25, 4.67, 5.45], [5.19, 2.71, 3.46], [8.35, 2.36, 6.05], [3.28, 7.97, 3.36], [6.54, 8.46, 4.49], [3.5, 8.92, 6.33], [5.45, 3.63, 5.81], [2.5, 2.6, 3.8], [5.88, 7.54, 9.62], [1.03, 9.96, 7.35], [0.96, 8.73, 2.07], [1.44, 9.93, 4.52], [7.65, 6.39, 2.74], [4.73, 0.37, 8.58], [2.62, 4.17, 5.91], [0.41, 2.35, 6.74]], "Sn": [[5.83, 3.95, 7.72], [6.62, 0.19, 7.67], [10.14, 4.43, 10.17], [7.39, 8.41, 2.63], [1.57, 6.83, 2.8], [4.48, 6.57, 2.36], [4.59, 7.63, 8.02], [1.52, 8.44, 5.91], [5.57, 1.08, 2.21], [2.95, 10.4, 7.79], [9.96, 9.12, 8.19], [2.98, 9.49, 2.0], [8.45, 10.35, 0.3], [7.31, 6.3, 9.03], [9.1, 5.59, 3.96], [9.05, 2.41, 2.66], [6.74, 2.4, 4.87], [3.89, 4.08, 4.33], [0.02, 10.24, 3.07], [1.79, 2.66, 1.85], [4.12, 1.68, 9.99], [2.0, 7.14, 9.62], [9.44, 3.59, 7.17]], "Zn": [[2.58, 2.74, 7.28], [9.48, 6.43, 6.99], [5.62, 9.19, 0.03], [0.38, 1.53, 9.47], [7.26, 5.0, 1.4], [7.41, 2.77, 10.01], [1.39, 5.53, 6.41], [9.99, 7.22, 0.62], [5.14, 9.6, 5.23], [2.83, 0.76, 4.53], [8.33, 8.75, 5.5], [6.29, 6.59, 5.36], [9.75, 0.9, 6.04], [0.77, 3.05, 4.81], [4.34, 4.73, 10.35]]}}, "density": {"method": "The volume that VASP's r²SCAN+rVV10 gave after the learned potential's quench.", "known_error": "It was 4% from the measured density (root mean square) in 45 oxide glasses and dense films.", "g_per_cm3": 6.49}, "thermal_conductivity": {"method": "Calculated by the harmonic theory of Allen and Feldman, in r²SCAN+rVV10 without spin, by our plane-wave PAW DFT code. That relaxed the cell's atoms again at its volume, to 0.003 eV/Å, and found its force constants by perturbation theory, at 500 eV and Γ. They were interpolated to 4×4×4 wavevectors, with the long-ranged forces of the Born charges. A mode's diffusivity sums its couplings to the others by the heat flux, and we gave that sum's delta function a Gaussian's standard deviation of 1 meV, which is four spacings of the lower half of the modes. The modes have Bose–Einstein statistics, and the structure is frozen at every temperature. Anharmonicity, the long free paths of sound waves, any electrons' heat and a film's interfaces are left out.", "known_error": "It usually reads low, and it failed its check on films. For about 55 bulk oxide glasses at room temperature, it gave a median 0.8 of the measured value, and 0.65 to 1.1 for eight in ten. About a quarter of those were measured as diffusivities, which we multiplied by our own heat capacities. For 19 oxide and nitride films the median was 0.8 too, but that range was 0.5 to 1.6, and it predicted the changes between one laboratory's films no better than assuming none. In–Zn and In–Ga–Zn oxides read 0.45 to 0.75, and no oxide of Hf or Zr could be checked. Other temperatures are nearly unchecked, and the cold values can be much lower still, as Si₃N₄'s was at 100 K.", "at_300_k_w_per_m_k": 0.867, "along_x_y_and_z_at_300_k_w_per_m_k": [0.864, 0.864, 0.874], "by_temperature_w_per_m_k": {"100 K": 0.468, "150 K": 0.628, "200 K": 0.738, "250 K": 0.814, "300 K": 0.867, "400 K": 0.932, "500 K": 0.967, "600 K": 0.988}}, "dielectric_response": {"method": "Perturbation theory in r²SCAN+rVV10 by our DFT code, on a shifted 2×2×2 mesh, with the ions' part from the harmonic modes at Γ. One soft mode can dominate that part in a cell.", "known_error": "These weren't themselves checked against measurements. In 356 oxide cells both constants were a median 2% above those of a method in VASP, whose static constant erred by about 25% against measured oxides. That one was 1.6 to 1.8 times too high for five of nine films with much La or Zr, and only 0.4 to 0.6 of the four highest measured constants, those of Nb₂O₅, SrTa₂O₆, LaLuO₃ and a bismuth borate.", "electronic_dielectric_constant": 4.38, "static_dielectric_constant": 15.5, "mean_born_charges_e": {"O": -2.1, "Sn": 4.09, "Zn": 2.28}}, "run_times": ["r²SCAN+rVV10 relaxation, perturbation theory with a field and Allen–Feldman sums in our DFT code (99 atoms): 729 s on 16 vCPUs (AMD EPYC)."]}